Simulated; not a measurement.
{"formula": "NaLiCuF4", "space_group": "Imma", "property": "refractive index and optical absorption", "method": {"name": "r²SCAN by independent particles, moved to HSE06's gap, without excitons, local fields, phonons or spin–orbit coupling", "program": "dft", "known_error": "We have no test on magnets, and in our tests on 54 other crystals with direct gaps over 1.2 eV, it missed the refractive index measured below the gap by 3% on average."}, "notes": ["The onsets share the error of HSE06's gap. In our tests on 44 magnetic insulators of 3d metals, HSE06 missed the measured gap, mostly an edge of absorption, by 0.7 eV on average, and was usually too wide.", "The remaining notes are on the crystal's structure and ground state.", "r²SCAN can choose the wrong magnetic order, or give one to a crystal that really has none."], "caution": "Some of these results are doubtful; see the notes after them.", "values": {"refractive_index_at_long_wavelengths": 1.42, "electronic_permittivity": 2.02, "refractive_index_at_589_nm": 1.43, "refractive_index_at_589_nm_by_polarisation": {"along a": 1.4, "along b": 1.44, "along c": 1.45}, "birefringence_at_long_wavelengths": 0.044, "birefringence_at_589_nm": 0.047, "abbe_number": 69, "onset_of_direct_absorption_at_1_per_μm_eV": 5.36, "onset_above_band_gap_eV": 1.17, "onset_of_direct_absorption_at_10_per_μm_eV": 5.41, "direct_absorption_at_589_nm_per_μm": 0, "efficiency_of_an_ideal_solar_cell_0.5_μm_thick_by_direct_absorption_percent": 0.0}, "structure": {"cell": {"a": 6.718, "b": 6.685, "c": 6.973}, "sites": [["Na", "4e", 0, 0.25, 0.6135], ["Li", "4c", 0.25, 0.25, 0.25], ["Cu", "4a", 0, 0, 0], ["F", "8h", 0, 0.053, 0.2644], ["F", "8i", 0.1928, 0.25, 0.979]], "relaxed_in": "r²SCAN", "starting_structure": "a calculated one from the Alexandria database"}, "ground_state": {"method": "r²SCAN", "program": "dft", "energy_above_hull_meV_per_atom": 50, "magnetic_order": "antiferromagnetic", "kind_of_order_is_decided_in_this_method": false}, "notes_on_the_results": {"notes": ["Every transition is moved up by 3.19 eV, which makes the least direct gap 4.19 eV, as in HSE06. That is also its band gap, to within 0.02 eV.", "The transition across r²SCAN's least direct gap is forbidden or nearly so: its Kane energy 2|p|²/m is under 0.01 eV. No transition at that point up to 3.0 eV higher has a mean Kane energy of 1 eV.", "Direct absorption that is under 1 per μm, but can still matter in a thick piece, begins at the least direct gap of 4.19 eV.", "Some polarisation reaches 1 per μm at 4.90 eV, but from 4.95 to 5.34 eV none does, and only at 5.43 eV do they all. By axis, it is first reached at 5.43 eV along a, 4.90 eV along b and 5.42 eV along c. In between, the strongest absorption falls back to 0.31 per μm, at 5.04 eV.", "Up to 11 eV, the mean ε₂, smoothed by 0.1 eV, has peaks of 0.55 at 5.5 eV, 0.77 at 7.6 eV and 1.7 at 8.8 eV.", "The shift exceeds the gap that it corrects, so the strength of the absorption near the edge is uncertain. Where that absorption is strong, the index is uncertain too, even at long wavelengths. In a magnet one shift for all transitions is crude, and those within an ion's own shell, which colour many such crystals, are missing.", "A weaker band lies below the main absorption, and the onset at 1 per μm may be either's.", "The remaining notes are on the crystal's structure and ground state.", "The magnetic order is undecided, since the lowest states are too close to rank with confidence.", "The gap depends on the order: in r²SCAN and on the same k-points, another state, with a net moment of 1.0 μB per formula unit, has a gap that is 0.16 eV narrower.", "Without a U, the gap in r²SCAN of a compound with moments on an open d shell can be several times too narrow."]}, "run_times": {"this_property": ["HSE06 single point with band energies (28 atoms, 3×3×3 k-mesh, bands at 7 k-points, spin-polarised): 93 s on 16 vCPUs (Intel Xeon).", "r²SCAN single point with independent-particle optics (28 atoms, 128 k-points, 191 bands, k·p interpolation between the k-points, spin-polarised): 95 s on 16 vCPUs (Intel Xeon).", "r²SCAN single point with independent-particle optics (28 atoms, 128 k-points, 1 k-point for the optics, 35 empty bands, spin-polarised): 45 s on 16 vCPUs (Intel Xeon).", "Together these used 62 vCPU-minutes."]}}